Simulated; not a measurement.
{"formula": "Hf2ON2", "space_group": "P1", "property": "refractive index and optical absorption", "method": {"name": "r²SCAN by independent particles, moved to HSE06's gap, without excitons, local fields, phonons or spin–orbit coupling", "program": "dft", "known_error": "In our tests on 54 crystals with direct gaps over 1.2 eV, it missed the refractive index measured below the gap by 3% on average, while Abbe numbers were about a quarter too high, and absorption near the edge was often only half the measured."}, "notes": ["The onsets share the error of HSE06's gap. In our tests on 150 semiconductors to which it gave 1 to 4 eV, HSE06 missed the measured gap by 0.3 eV on average, and was up to about 1 eV too narrow in ionic ones.", "Coordinates of k are in the reciprocal axes of the conventional cell.", "The remaining notes are on the crystal's structure and ground state.", "The gap in r²SCAN is typically 20 to 30% too narrow, by our tests."], "structure": {"cell": {"a": 8.697, "b": 8.702, "c": 8.706, "alpha": 109.49, "beta": 109.45, "gamma": 109.38}, "sites": [["Hf", "1a", 0, 0, 0], ["Hf", "1a", 0.0023, 0.4956, 0.5112], ["Hf", "1a", 0.0322, 0.2481, 0.7207], ["Hf", "1a", 0.2203, 0.46, 0.1815], ["Hf", "1a", 0.243, 0.7064, 0.974], ["Hf", "1a", 0.2642, 0.2224, 0.4714], ["Hf", "1a", 0.2854, 0.9598, 0.7561], ["Hf", "1a", 0.4551, 0.1708, 0.2115], ["Hf", "1a", 0.4977, 0.4266, 0.938], ["Hf", "1a", 0.5023, 0.9247, 0.4422], ["Hf", "1a", 0.5427, 0.7409, 0.7184], ["Hf", "1a", 0.7158, 0.4583, 0.6854], ["Hf", "1a", 0.7402, 0.192, 0.9618], ["Hf", "1a", 0.7535, 0.7219, 0.4807], ["Hf", "1a", 0.7946, 0.9717, 0.2616], ["Hf", "1a", 0.9758, 0.6775, 0.2289], ["O", "1a", 0.0224, 0.9357, 0.2371], ["O", "1a", 0.2387, 0.1627, 0.6969], ["O", "1a", 0.2841, 0.6959, 0.73], ["O", "1a", 0.5255, 0.9452, 0.1945], ["O", "1a", 0.7107, 0.6779, 0.193], ["O", "1a", 0.721, 0.4366, 0.4241], ["O", "1a", 0.7698, 0.4561, 0.9414], ["O", "1a", 0.986, 0.4379, 0.2406], ["N", "1a", 0.0151, 0.2475, 0.4546], ["N", "1a", 0.0264, 0.7547, 0.5018], ["N", "1a", 0.2094, 0.9355, 0.9593], ["N", "1a", 0.2148, 0.7234, 0.2085], ["N", "1a", 0.2606, 0.2531, 0.2426], ["N", "1a", 0.3019, 0.4855, 0.9837], ["N", "1a", 0.4771, 0.4812, 0.7123], ["N", "1a", 0.4802, 0.6604, 0.4343], ["N", "1a", 0.4943, 0.1784, 0.4803], ["N", "1a", 0.5098, 0.9805, 0.6984], ["N", "1a", 0.5283, 0.2309, 0.0206], ["N", "1a", 0.7406, 0.972, 0.0077], ["N", "1a", 0.785, 0.981, 0.5118], ["N", "1a", 0.7986, 0.7427, 0.7401], ["N", "1a", 0.9754, 0.1991, 0.9232], ["N", "1a", 0.9797, 0.4746, 0.7436]], "relaxed_in": "r²SCAN", "starting_structure": "a calculated one from the Materials Project"}, "values": {"refractive_index_at_long_wavelengths": 2.48, "electronic_permittivity": 6.14, "refractive_index_at_589_nm": 2.57, "refractive_index_at_589_nm_by_polarisation": {"at 54° from b": 2.57, "at 36° from b": 2.58, "at 25° from c": 2.58}, "birefringence_at_long_wavelengths": 0.016, "birefringence_at_589_nm": 0.016, "abbe_number": 20, "onset_of_direct_absorption_at_1_per_μm_eV": 3.7, "onset_above_band_gap_eV": 0.63, "onset_of_direct_absorption_at_10_per_μm_eV": 4.23, "direct_absorption_at_589_nm_per_μm": 0, "efficiency_of_an_ideal_solar_cell_0.5_μm_thick_by_direct_absorption_percent": 1.2}, "ground_state": {"method": "r²SCAN", "program": "dft", "energy_above_hull_meV_per_atom": 1, "magnetic_order": "none"}, "notes_on_the_results": {"notes": ["Every transition is moved up by 0.74 eV, which makes the least direct gap 3.22 eV, as in HSE06. The band gap in HSE06 is 3.07 eV, and without phonons nothing is absorbed between the two.", "The transition across r²SCAN's least direct gap, at a point near k = (0, 0.07, 0), is weak: its Kane energy 2|p|²/m is 0.15 eV, as a mean over polarisations. The first transition at that point whose mean Kane energy is 1 eV or more lies 1.37 eV higher.", "Direct absorption that is under 1 per μm, but can still matter in a thick piece, begins at the least direct gap of 3.22 eV.", "Some polarisation reaches 1 per μm at 3.31 eV, and at 3.89 eV all of them do, a spread of 0.57 eV. The first polarisation lies at 56° from a and the last at 31° from a, 87° apart.", "Up to 10 eV, the mean ε₂, smoothed by 0.1 eV, has peaks of 7.4 at 5.4 eV and 7.1 at 7.2 eV.", "Sunlight (AM1.5G) offers 1.5 mA/cm² above the band gap of 3.07 eV, of which a film 500 nm thick on a mirror, with no reflection at its front, absorbs 0.5 by direct transitions. With only the radiative loss of a perfect absorber with that gap, a film's efficiency would be 1.2%."]}, "run_times": {"this_property": ["HSE06 single point with band energies (40 atoms, 3×3×3 k-mesh, bands at 10 k-points): 2.5 min on 32 vCPUs (AMD EPYC).", "r²SCAN single point with independent-particle optics (40 atoms, 48 k-points, 464 bands, k·p interpolation between the k-points): 2.5 min on 16 vCPUs (AMD EPYC).", "r²SCAN single point with independent-particle optics (40 atoms, 48 k-points, 1 k-point for the optics, 135 empty bands): 1.9 min on 16 vCPUs (AMD EPYC).", "Together these used 2.5 vCPU-hours."]}}